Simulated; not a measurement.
{"property": "capture of carriers at a defect's level", "host": "4H-SiC", "formula": "SiC", "space_group": "P6_3mc", "defect": "Sc on a site of Si next to a vacancy of C", "symbol": "Sc_Si–v_C", "level": "(-1/-2)", "lies_on": "the hexagonal site of C and the quasi-cubic site of Si", "series": ["Capture at the levels of Sc_Si–v_C in 4H-SiC", "Capture at the (-1/-2) level of Sc_Si in 4H-SiC, alone and with a neighbouring defect", "Capture at the (-1/-2) level of v_C in 4H-SiC, alone and with a neighbouring defect"], "method": "Every value is calculated by DFT, and not measured, in our plane-wave PAW DFT code. Each is under its method's name: the screened hybrid HSE06; DD-r²SCAN, which is r²SCAN with a share of 1/ε∞ = 0.151 of unscreened exact exchange; the middle-range hybrid HISS; or plain r²SCAN, whose gap is too narrow. The cell has 160 sites, on r²SCAN's lattice, with a shifted 2×2×2 k-mesh and smooth cutoffs centred on 390 eV (HSE06, DD-r²SCAN, HISS and r²SCAN). Each charge's start came from a search of many sites, shapes and spins in r²SCAN and HSE06, on an earlier build. HSE06 relaxed those starts. To find two states that a downhill path joins, one charge's structure is then given the other charge and relaxed. Each method relaxed both states at those spins, and followed each along the line through the minima, with closed shells kept unpolarised. Lower electronic states were searched for at both minima's structures, and not at the other points. The points take a looser SCF tolerance than the default, which moved a test's energy by under 0.2 meV. Where the carrier leaves its orbital on the defect, the difference of the two curves is extended as a straight line. Levels have Kumagai and Oba's correction (Phys. Rev. B 89, 195205), and count from that method's own band edges. The ions beyond the cell are added, as a second vibration that a point charge displaces, to the relaxation energies, Huang–Rhys factors, light, barriers and cross-sections. Cross-sections follow Alkauskas, Yan and Van de Walle (Phys. Rev. B 90, 075202), on each method's anharmonic curves. All take HSE06's electron–phonon coupling with the bands within 26 meV of the edge, uncorrected for the cell's charge, and a point charge's Sommerfeld factor at HSE06's harmonic mean mass. That analysis is by our own code. There is no spin–orbit coupling, dispersion term, vibrational entropy or narrowing of the gap by vibrations.", "lab_check": {"result": "This kind missed most of the marks that were set before it was compared with measurements. Only its levels passed. The figures are HSE06's, mostly for Si, Ge and GaN, and no gate oxide or silicon nitride was checked.", "levels": "Passed in HSE06 and DD-r²SCAN, and missed in the other two. 55 of 57 were found, and missed by 0.13 eV on average (10% of the gap), and by up to 0.67. DD-r²SCAN's missed by 0.13, HISS's by 0.18 and r²SCAN's by 0.28. Differences within a host missed by 0.14 eV, which is 90% of their mean size, though those over 0.2 eV had the right sign in 93% of pairs. The only three in oxides (Ga₂O₃ and ZnO) were all about 0.4 eV too shallow (34 to 71% of their depth). HSE06's gaps of GaN and AlN are 8% too narrow, and the other hybrids' 5 to 16% too wide. Oxides' gaps may be further off.", "relaxation_energies": "Missed. 20 were too large by 0.17 eV on average (53% of the measured mean), as an offset and not a factor, and the other hybrids' were larger still. In GaN about 0.07 eV of that comes from how the measured ones are defined. Changes within a host were good to 28%, and those over 0.1 eV had the right sign in 96% of pairs. Ten phonon energies were 37% too low, largely as they leave out the ions beyond the cell.", "light": "Missed. All 16 energies were too low, by 0.45 eV on average (17%; DD-r²SCAN's missed by 12% and HISS's by 11%) and by up to 1.3 in ZnO, though changes over 0.2 eV within a host all had the right sign. Ten widths in GaN were within 11% on average, but their order was unreliable.", "cross_sections": "Missed badly. 30 of 44 got a value. The 16 that release under three times their relaxation energy were off by a median factor of 10, and by up to 10⁵. The other 14 were off by a median factor of about 6,000, and by up to 10¹⁰ or more, nearly all too low, as were all 7 at attractive centres.", "barriers": "Missed. The cross-sections' own had a value for only 11, which missed by 0.02 eV on average, or as much as their size. Of the 16 classical barriers on the curves, 8 were under 0.1 eV, and the rest were 0.12 to 2.3 eV. So a high barrier or a small cross-section here doesn't show that the real capture is slow."}, "known_error": "A random sample, of 69 levels of 25 defects, was repeated in HSE06 in a cell about twice as large, at one k-point. In gaps over 2 eV the levels moved by 0.3% of the gap on average, the relaxation energies by 1.5% of their mean and the barriers by 5% of theirs. In narrower gaps those were 1.3%, 7% and 27%, the last mostly in a few cases. Cross-sections typically moved under twofold, but at worst by over 10⁵ (in Ge). By the later, fuller set of those repeats, about one in nine distances between the minima, and one in seven Huang–Rhys factors, moved by 10% or more. Searching 26 crossings in all coordinates changed their barriers by about 20% of their mean, and lowered 5 by over 0.1 eV. In a small cell, VASP's HSE06 repeated 172 sums of the two relaxation energies to 0.3% of their mean in the wider gaps, and to 0.5% in the narrower. In one more it ended in another electronic state, and was 55% higher. A barrier that rests on an extended curve is rough. Searching 61 defects again, with three times the random moves, found a lower state at 7 of their 183 stable charges (4%).", "definitions": "Q is the mass-weighted distance along the straight line from the higher charge's minimum (x = 0) to the lower's (x = 1). A charge's relaxation energy is its energy at the other's structure above its own minimum. Its phonon energy is from the cell's curvature along Q about that minimum, and its Huang–Rhys factor counts the phonons in its relaxation. A barrier on the curves is the least classical energy at which the two states meet, with the carrier at its band's edge. Tunnelling or a crossing off the line can make a real activation energy far lower, and a repulsive centre's field adds to it. Marcus's is (released − λ)²/4λ, for the mean relaxation energy λ, where the two are within twofold. A capture is inverted if it releases more than the final charge's relaxation energy. Light's energies are vertical ones, between the level and that band's edge. They're given where they lie in the gap and both charges keep the carrier on the defect, and don't show that it glows. A width is at half height, for a Gaussian. It takes one vibration along the line for all those in the cell, and so is narrower than they would give wherever soft and stiff ones both take part. A cross-section is for direct capture by many phonons alone, into one final structure, and is the coefficient over √(3kT/m), with the density-of-states mass. It leaves out capture through excited or hydrogen-like states, other vibrations, Auger capture and light, so a real one can be far larger. The carrier is taken to be in its band, though many oxides trap holes by themselves. A host's atom between the sites, with an empty site beside it, has sometimes just swung aside by about 1 Å, with its bonds whole. A small v is a vacancy.", "notes_with_values_in_HSE06_unless_they_name_another_method": ["Some of these results are doubtful; see the notes after them."], "band_gap_eV": {"HSE06": 3.14, "DD-r²SCAN": 3.5, "HISS": 3.68, "r²SCAN": 2.61}, "level_above_valence_band_eV": {"HSE06": 2.7, "DD-r²SCAN": 2.78, "HISS": 2.99, "r²SCAN": 2.28}, "distance_between_the_minima_u½Å": {"HSE06": 1.33, "DD-r²SCAN": 1.31, "HISS": 1.37, "r²SCAN": 1.26}, "longest_move_of_an_atom_Å": {"HSE06": 0.12, "DD-r²SCAN": 0.11, "HISS": 0.12, "r²SCAN": 0.11}, "part_of_each_relaxation_energy_from_ions_beyond_the_cell_eV": 0.09, "states": [{"charge": -1, "net_spin_μB": 0, "structure_in_HSE06": "One Sc lies 0.42 Å from a 4-fold site of Si, with 4 C at 2.14 to 2.91 Å and 1 Si at 2.70 Å. A 4-fold site of C is empty, 1.51 Å from the Sc.", "relaxation_energy_eV": {"HSE06": 0.48, "DD-r²SCAN": 0.49, "HISS": 0.53, "r²SCAN": 0.44}, "phonon_energy_meV": {"HSE06": 43, "DD-r²SCAN": 44, "HISS": 44, "r²SCAN": 43}, "Huang_Rhys_factor": {"HSE06": 9.9, "DD-r²SCAN": 9.9, "HISS": 11.0, "r²SCAN": 9.0}}, {"charge": -2, "net_spin_μB": 1, "structure_in_HSE06": "One Sc lies 0.43 Å from a 4-fold site of Si, with 4 C at 2.18 to 2.95 Å and 3 Si at 2.67 to 2.74 Å. A 4-fold site of C is empty, 1.48 Å from the Sc.", "relaxation_energy_eV": {"HSE06": 0.49, "DD-r²SCAN": 0.5, "HISS": 0.54, "r²SCAN": 0.45}, "phonon_energy_meV": {"HSE06": 45, "DD-r²SCAN": 46, "HISS": 46, "r²SCAN": 45}, "Huang_Rhys_factor": {"HSE06": 9.7, "DD-r²SCAN": 9.7, "HISS": 11.0, "r²SCAN": 8.9}}], "electron_capture": {"reaction": "Sc_Si–v_C(-1) + e⁻ → Sc_Si–v_C(-2)", "centre": "repulsive", "energy_released_eV": {"HSE06": 0.44, "DD-r²SCAN": 0.72, "HISS": 0.69, "r²SCAN": 0.33}, "barrier_on_the_curves_eV": {"HSE06": 0.0, "DD-r²SCAN": 0.02, "HISS": 0.01, "r²SCAN": 0.01}, "Marcus's_barrier_eV": {"HSE06": 0.0, "DD-r²SCAN": 0.03, "HISS": 0.01, "r²SCAN": 0.01}, "emitted_light_eV": {"DD-r²SCAN": 0.22, "HISS": 0.14}, "absorbed_light_that_frees_the_carrier_eV": {"HSE06": 0.93, "DD-r²SCAN": 1.21, "HISS": 1.22, "r²SCAN": 0.77}, "direct_multiphonon_cross_section_at_300_K_cm²": {"HSE06": 4.3e-18, "DD-r²SCAN": 2.9e-18, "HISS": 4e-18, "r²SCAN": 2.8e-18}, "its_range_among_the_hybrids_in_decades": 0.2, "in_HSE06": {"coupling_eV_per_u½Å": 0.01, "coupling_taken_at": "Sc_Si–v_C(-2)", "Sommerfeld_factor_at_300_K": 0.014, "coefficient_at_300_K_cm³_per_s": 8.4e-11, "cross_section_cm²": {"150 K": 1.4e-18, "450 K": 6.4e-18}, "its_activation_energy_near_300_K_eV": 0.03}}, "hole_capture": {"reaction": "Sc_Si–v_C(-2) + h⁺ → Sc_Si–v_C(-1)", "centre": "attractive", "energy_released_eV": {"HSE06": 2.7, "DD-r²SCAN": 2.78, "HISS": 2.99, "r²SCAN": 2.28}, "barrier_on_the_curves_eV": {"HSE06": "not found, as too few points count", "DD-r²SCAN": "not found, as too few points count", "HISS": "not found, as too few points count", "r²SCAN": "not found, as too few points count"}, "Marcus's_barrier_eV": {"HSE06": "over 2.5", "DD-r²SCAN": "over 2.5", "HISS": "over 2.5", "r²SCAN": 1.88}, "emitted_light_eV": {"HSE06": 2.22, "DD-r²SCAN": 2.29, "HISS": 2.46, "r²SCAN": 1.84}, "its_width_at_0_K_eV": {"HSE06": 0.39, "DD-r²SCAN": 0.39, "HISS": 0.41, "r²SCAN": 0.37}, "absorbed_light_that_frees_the_carrier_eV": {"DD-r²SCAN": 3.28, "HISS": 3.54}, "no_cross_section": "The curves give none."}, "agreement_between_methods": {"the_level_lies": {"in the gap's upper half": "HSE06, DD-r²SCAN, HISS and r²SCAN"}, "the_electron's_capture_is": {"not inverted": "HSE06 and r²SCAN", "inverted": "DD-r²SCAN and HISS"}, "the_hole's_capture_is": {"inverted": "HSE06, DD-r²SCAN, HISS and r²SCAN"}, "range_of_λ_among_the_hybrids_as_percent_of_its_mean": 11}, "atoms_in_HSE06": {"orbital_that_takes_the_carrier": "By Löwdin's projections at x = 0.5 and one k-point, which can make like atoms differ, it has 21% on Si1 (mostly p), 21% on Si2 (mostly p), 18% on Sc1 (mostly d), 6% on C5 (mostly p) and 5% on C6 (mostly p), and 6% on the half of the atoms that is furthest from the defect.", "bonds_and_near_distances_that_change_most_Å_from_-1_to_-2": ["Si1–Sc1 2.844 → 2.735", "Si2–Sc1 2.839 → 2.734", "Si1–Si2 2.825 → 2.910", "Si5–C6 1.937 → 1.876", "C5–Si4 1.937 → 1.876", "C4–Sc1 2.907 → 2.947", "C7–Si2 1.864 → 1.904", "Si1–C8 1.869 → 1.908", "C2–Sc1 2.141 → 2.179"], "shortest_distances_between_a_vacancy's_neighbours_Å": ["Si–Sc 2.70 → 2.67 (3.08 in the perfect crystal)", "Si–Sc 2.84 → 2.73 (3.08 in the perfect crystal)", "Si–Sc 2.84 → 2.74 (3.08 in the perfect crystal)", "Si–Si 2.83 → 2.91 (3.08 in the perfect crystal)", "Si–Si 3.17 → 3.09 (3.08 in the perfect crystal)", "Si–Si 3.18 → 3.10 (3.08 in the perfect crystal)"], "columns": "atom | place at x = 0, in Å from the defect's middle | move to x = 1, in Å | moments at x = 0 and 1, in μB | Bader charges likewise", "nearest_atoms": ["Sc1 | 0.00 0.74 0.17 | 0.00 -0.05 0.03 | 0.00 0.21 | 1.70 1.66", "Si1 | -1.41 -1.70 0.55 | -0.04 0.10 -0.04 | 0.00 0.18 | 2.05 1.84", "Si2 | 1.41 -1.69 0.56 | 0.04 0.09 -0.04 | 0.00 0.18 | 2.05 1.83", "Si3 | -0.01 -0.72 -2.11 | 0.00 0.00 0.04 | 0.00 0.03 | 1.68 1.67", "C1 | 1.67 2.02 -0.23 | 0.02 -0.02 0.00 | 0.00 0.00 | -2.76 -2.78", "C2 | -1.67 2.02 -0.24 | -0.02 -0.02 0.00 | 0.00 0.00 | -2.76 -2.78", "C3 | 0.00 1.00 2.41 | 0.00 0.00 0.03 | 0.00 0.00 | -2.76 -2.78", "C4 | 0.00 1.10 -2.72 | 0.00 0.00 0.00 | 0.00 0.00 | -2.85 -2.86", "C5 | 2.95 -0.73 -0.15 | 0.12 -0.01 -0.01 | 0.00 0.06 | -2.77 -2.82", "C6 | -2.96 -0.74 -0.16 | -0.11 0.00 -0.01 | 0.00 0.06 | -2.77 -2.82", "C7 | 1.51 -3.41 -0.17 | 0.01 0.03 0.00 | 0.00 0.00 | -2.86 -2.85", "C8 | -1.51 -3.42 -0.17 | -0.01 0.04 0.00 | 0.00 0.00 | -2.85 -2.85", "Si4 | 4.56 -1.62 0.47 | 0.04 -0.01 -0.01 | 0.00 0.02 | 2.83 2.85", "Si5 | -4.56 -1.63 0.46 | -0.04 0.00 -0.01 | 0.00 0.02 | 2.83 2.85"]}, "curves_in_HSE06": {"columns": "x | Q in u½Å | the cell's energy in eV above its own minimum, of Sc_Si–v_C(-1) | of Sc_Si–v_C(-2). Brackets mark a point that the curve leaves out, as one charge's electrons are changing their state there or before it, and a dash one that wasn't obtained.", "points": ["-2.68 | -3.56 | 2.590 | –", "-1.94 | -2.58 | 1.392 | –", "-1.26 | -1.67 | 0.594 | (1.755)", "-0.60 | -0.80 | 0.137 | 0.989", "0.00 | 0.00 | 0.000 | 0.401", "0.25 | 0.33 | 0.024 | 0.229", "0.50 | 0.66 | 0.097 | 0.103", "0.75 | 1.00 | 0.220 | 0.026", "1.00 | 1.33 | 0.392 | 0.000", "1.58 | 2.10 | 0.986 | 0.145", "2.18 | 2.90 | (1.577) | (0.492)", "4.23 | 5.62 | – | (3.519)"]}, "host_crystal": {"primitive_cell_Å": ["3.0779 0.0000 0.0000", "-1.5390 2.6655 0.0000", "0.0000 0.0000 10.0772"], "supercell_matrix": [[0, 4, 0], [2, -1, -1], [-5, -2, 0]], "nearest_image_Å": 12.3, "means_over_directions_in_r²SCAN": {"optical_permittivity": 6.64, "static_permittivity": 10.0, "mean_longitudinal_optical_phonon_meV": 121}, "masses_of_one_band_and_valley_in_HSE06": {"electron": {"density_of_states": 0.35, "harmonic_mean": 0.34}, "hole": {"density_of_states": 1.6, "harmonic_mean": 0.68}}}, "notes_on_the_results": {"notes_with_values_in_HSE06_unless_they_name_another_method": ["In the search for starts Sc_Si–v_C(-1) had another spin within 0.1 eV, so its spin is undecided.", "At the other charge's structure Sc_Si–v_C(-1) has a lower electronic state than the one whose values are given: by 0.06 eV in HSE06 (net spin 0 μB), 0.15 eV in DD-r²SCAN (net spin 0 μB), 0.13 eV in HISS (net spin 0 μB) and 0.11 eV in r²SCAN (net spin 0 μB)."]}, "run_times": ["HSE06 relaxation and search for lower electronic states in our DFT code, 3 runs (159 atoms): 21 to 31 s each on one H100.", "HSE06 in our DFT code: both charges' relaxations, the points of both curves, and the searches for lower electronic states (159 atoms): 230 s on one H100.", "HSE06 relaxation of the perfect supercell, and band edges in the primitive cell, in our DFT code (160 atoms): 12 s on one H200.", "HSE06 electron–phonon couplings with the band edges in our DFT code (159 atoms): 111 s on one H100.", "DD-r²SCAN in our DFT code: both charges' relaxations, the points of both curves, and the searches for lower electronic states (159 atoms): 255 s on one H100.", "DD-r²SCAN relaxation of the perfect supercell, and band edges in the primitive cell, in our DFT code (160 atoms): 15 s on one H100.", "HISS in our DFT code: both charges' relaxations, the points of both curves, and the searches for lower electronic states (159 atoms): 211 s on one H100.", "HISS relaxation of the perfect supercell, and band edges in the primitive cell, in our DFT code (160 atoms): 33 s on one H200.", "r²SCAN in our DFT code: both charges' relaxations, the points of both curves, and the searches for lower electronic states (159 atoms): 1,102 s on 32 vCPUs (AMD EPYC 9755).", "r²SCAN relaxation of the perfect supercell, and band edges in the primitive cell, in our DFT code (160 atoms): 17 s on 32 vCPUs (AMD EPYC)."]}